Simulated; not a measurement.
{"formula": "InTe", "space_group": "R3m", "property": "Bader charges", "method": {"name": "r²SCAN+rVV10, with Bader's analysis of the density", "program": "our DFT code", "known_error": "In our tests on over 100 crystals, our DFT code's and VASP's mean charges of an element differed by 0.01 e in the median, and by about 0.3 e at most, in perchlorates, where our DFT code's match a calculation with all the electrons."}, "notes": ["A Bader charge is not an oxidation state: in a salt it's usually smaller, and in an alloy it also counts how the atoms share the space.", "Our own script averages the atoms' charges, and gives any maximum of the density on a bond between two like atoms of a non-metal or metalloid to those atoms.", "The values leave out spin–orbit coupling.", "The remaining notes are on the crystal's structure and ground state.", "Without spin–orbit coupling, a narrow gap in r²SCAN+rVV10 of a compound of Sb, Te, Hg or Tl can be too wide as well as too narrow."], "structure": {"cell": {"a": 4.312, "c": 26.659}, "sites": [["In", "3a", 0, 0, 0], ["In", "3a", 0, 0, 0.1042], ["Te", "3a", 0, 0, 0.2816], ["Te", "3a", 0, 0, 0.4894]], "relaxed_in": "r²SCAN+rVV10", "starting_structure": "a calculated one from the Open Quantum Materials Database"}, "values": {"mean_charges_e": {"In": 0.57, "Te": -0.57}, "mean_basin_volumes_Å3": {"In": 27.6, "Te": 43.9}}, "ground_state": {"method": "r²SCAN+rVV10", "program": "our DFT code", "energy_above_hull_meV_per_atom": 0, "magnetic_order": "none"}, "run_times": {"this_property": ["Our DFT code, r²SCAN+rVV10 single point with Bader charges (4 atoms, 338 k-points): 15 s on 4 vCPUs (AMD EPYC)."]}}